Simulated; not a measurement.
{"material": "amorphous Al₅₁Ti₄₉ oxide", "family": "amorphous high-κ oxides", "design": {"base": "Al", "second": "Ti", "second_percent": 49, "third": null, "third_percent": 0, "fourth": null, "fourth_percent": 0, "nitrogen": 0}, "nominal_atomic_percent": {"Al": 18.58, "O": 63.57, "Ti": 17.85}, "method": "One cell of this glass, which learned potentials quenched from the melt and DFT then relaxed. One cell's values scatter about the glass's. Springs kept the hot anions from pairing. So fast a quench leaves more disorder than a real glass has, and the composition may really crystallise or unmix. VASP then calculated the cells in r²SCAN+rVV10 at one k-point, without spin. A cell counts as relaxed if no force is over 0.15 eV/Å. A learned potential proposes how the ions follow a strain or a field, and directions in which it slides are pinned. That can leave one cell's modulus a fifth too high. The moduli are Voigt's averages, an upper bound. Neighbours are counted within 1.32 times the cation's usual distance to its three nearest anions, and their means are over the cations. The mean bond length averages each kind of bond's median. The formation energy is from the elements' crystals and molecules, whose runs had their own cutoff and k-meshes, with no correction. The electrons' responses are plain r²SCAN's. The spectrum is of independent electrons on a finer mesh, with the empty bands raised by HSE06's shift. Tauc's line is fitted where α is 30,000 to 200,000 per cm, and no gap is given where it ends well below the cells' lowest transitions. The index is at 633 nm, from ε∞ in a finite field, with that spectrum's dispersion.", "check_against_measurements": {"summary": "Against measurements on dense films and bulk glasses of oxides and oxynitrides, this method's mean error, and its root-mean-square error in a change, were: density 1% low and 5% (45 cases); Young's modulus 18% low and 21% (29 cases); index 1% high and 3% (34 cases); dielectric constant κ 3% low and 37% (76 cases); Tauc gap 13% low and 23% (31 cases, and 1 with no value). Over amorphous materials of all sorts, they were 1% high and 2% for 50 bond lengths, and 1% high and 13% for 53 coordination numbers. No formation energy or thermal conductivity was compared.", "properties": {"density": {"bar": "met", "least_change_taken_as_resolved": "12%"}, "Young's modulus": {"bar": "missed, with an error in a change of 21% (23% among films), against a bar of 11% and 64% for predicting no change", "least_change_taken_as_resolved": "26%"}, "refractive index": {"bar": "missed, with an error in a change of 4.1% among films, against a bar of 3.5% and 19% for predicting no change", "least_change_taken_as_resolved": "7%"}, "dielectric constant κ": {"bar": "missed, with an error in a change of 37% (45% among films), against a bar of 15% and 90% for predicting no change", "least_change_taken_as_resolved": "57%"}, "Tauc gap": {"bar": "missed, with an error in a change of 23%, against a bar of 9% and 39% for predicting no change", "least_change_taken_as_resolved": "26%"}, "mean bond length": {"bar": "missed, with an error in a change of 2.7% among films, against a bar of 2% and 22% for predicting no change", "least_change_taken_as_resolved": "4%"}, "mean coordination number": {"bar": "missed, with an error in a change of 13% (15% among films), against a bar of 10% and 69% for predicting no change", "least_change_taken_as_resolved": "17%"}}}, "atoms_in_the_cell": {"Al": 18, "O": 63, "Ti": 18}, "density_g_per_cm3": 3.669, "youngs_modulus_gpa": 143.338, "mean_coordination": 5.25, "mean_bond_length_angstrom": 1.894, "formation_energy_ev_per_atom": -3.251, "static_dielectric_constant": 17.986, "refractive_index": 2.088, "tauc_gap_ev": 4.166, "bulk_modulus_gpa": 124.225, "shear_modulus_gpa": 54.806, "electronic_dielectric_constant": 4.165, "hse06_gap_between_levels_at_gamma_ev": 4.108, "failures": [], "structure_from_the_learned_potential": {"cubic_cell_side_angstrom": 10.218, "positions_angstrom": {"Al": [[5.384, 2.203, 9.113], [6.689, 7.482, 4.507], [4.671, 10.033, 0.28], [7.479, 7.479, 7.564], [8.75, 9.666, 5.438], [4.154, 6.353, 6.257], [9.208, 1.632, 7.675], [9.136, 2.375, 4.961], [7.538, 9.784, 2.376], [0.128, 4.202, 10.05], [0.181, 8.88, 8.169], [5.759, 2.152, 2.313], [1.328, 5.798, 8.1], [3.723, 7.296, 3.633], [3.554, 7.024, 8.975], [8.826, 6.959, 2.983], [0.145, 0.839, 3.179], [5.993, 5.447, 10.12]], "O": [[6.571, 9.012, 8.1], [5.886, 3.708, 3.309], [0.469, 5.792, 6.419], [2.091, 4.268, 3.673], [1.314, 3.984, 8.703], [8.64, 4.615, 0.408], [3.681, 8.566, 9.973], [8.858, 8.021, 8.682], [7.094, 1.389, 9.258], [3.454, 3.772, 1.404], [7.003, 6.525, 9.163], [5.099, 7.01, 4.917], [4.611, 8.762, 3.252], [9.896, 7.103, 4.439], [8.513, 3.226, 8.055], [2.421, 7.404, 2.174], [4.972, 1.7, 0.705], [4.018, 4.615, 5.315], [9.3, 5.072, 2.992], [4.064, 5.766, 2.752], [9.284, 7.291, 1.31], [10.038, 5.745, 9.082], [7.587, 8.315, 5.834], [7.845, 3.674, 5.438], [6.34, 9.459, 0.678], [5.552, 5.244, 7.114], [1.379, 7.612, 7.697], [8.631, 0.053, 0.967], [10.206, 3.829, 5.017], [1.366, 2.083, 2.39], [0.742, 1.616, 7.443], [3.327, 0.0, 1.501], [2.933, 2.45, 6.536], [0.471, 1.262, 4.879], [8.481, 1.113, 6.134], [4.693, 0.524, 8.799], [0.979, 9.244, 9.748], [10.212, 9.105, 6.331], [2.744, 9.969, 7.124], [4.081, 2.038, 3.166], [1.059, 4.625, 1.279], [2.729, 0.166, 4.459], [8.922, 10.019, 3.692], [4.354, 5.924, 10.159], [9.286, 2.372, 3.176], [7.285, 2.77, 1.581], [2.069, 6.516, 9.909], [7.414, 8.14, 3.028], [7.55, 5.968, 4.102], [6.312, 3.819, 9.497], [0.78, 9.95, 1.861], [4.369, 7.715, 7.5], [8.055, 5.863, 6.788], [5.112, 10.145, 5.717], [1.984, 1.553, 10.064], [3.092, 5.61, 7.598], [5.767, 2.738, 7.204], [9.786, 2.408, 10.197], [6.686, 5.67, 1.524], [9.311, 0.187, 8.703], [3.843, 3.144, 8.793], [2.669, 7.181, 5.119], [6.282, 0.649, 3.072]], "Ti": [[2.963, 2.005, 1.481], [1.99, 0.947, 5.922], [7.485, 9.8, 9.462], [9.178, 5.331, 5.237], [2.792, 5.597, 1.173], [7.151, 4.148, 7.055], [4.27, 3.789, 7.05], [0.079, 0.529, 0.286], [3.937, 4.108, 3.579], [0.994, 7.437, 5.799], [0.535, 3.775, 3.007], [2.186, 8.789, 0.98], [4.508, 0.133, 3.976], [7.413, 4.514, 2.603], [2.127, 2.409, 8.442], [7.925, 2.94, 10.115], [8.738, 6.552, 10.02], [4.541, 9.581, 7.331]]}}, "structure_relaxed_by_dft": {"cubic_cell_side_angstrom": 10.215, "positions_angstrom": {"Al": [[5.383, 2.21, 9.108], [6.694, 7.478, 4.511], [4.677, 10.034, 0.274], [7.47, 7.481, 7.57], [8.737, 9.663, 5.434], [4.134, 6.368, 6.234], [9.203, 1.63, 7.678], [9.132, 2.377, 4.971], [7.527, 9.773, 2.369], [0.126, 4.222, 10.043], [0.185, 8.889, 8.165], [5.749, 2.145, 2.31], [1.339, 5.818, 8.107], [3.725, 7.28, 3.619], [3.587, 7.02, 8.974], [8.823, 6.939, 2.976], [0.129, 0.829, 3.165], [6.006, 5.439, 10.148]], "O": [[6.576, 9.018, 8.125], [5.87, 3.683, 3.333], [0.478, 5.811, 6.418], [2.087, 4.15, 3.671], [1.318, 4.002, 8.708], [8.632, 4.619, 0.372], [3.704, 8.568, 9.955], [8.859, 8.033, 8.674], [7.09, 1.391, 9.266], [3.459, 3.763, 1.379], [6.997, 6.528, 9.177], [5.101, 6.997, 4.896], [4.591, 8.758, 3.234], [9.899, 7.11, 4.432], [8.503, 3.215, 8.067], [2.443, 7.382, 2.15], [4.964, 1.702, 0.703], [4.003, 4.62, 5.319], [9.291, 5.071, 2.973], [4.036, 5.729, 2.767], [9.29, 7.284, 1.31], [10.044, 5.769, 9.074], [7.58, 8.315, 5.841], [7.844, 3.669, 5.452], [6.352, 9.465, 0.689], [5.55, 5.247, 7.106], [1.378, 7.625, 7.684], [8.64, 0.08, 0.981], [10.194, 3.838, 5.02], [1.308, 2.06, 2.311], [0.734, 1.645, 7.421], [3.322, 10.214, 1.477], [2.939, 2.456, 6.531], [0.476, 1.278, 4.852], [8.482, 1.111, 6.135], [4.69, 0.54, 8.793], [0.991, 9.253, 9.742], [10.195, 9.113, 6.334], [2.73, 9.976, 7.123], [4.063, 2.025, 3.148], [1.06, 4.647, 1.279], [2.726, 0.169, 4.456], [8.907, 10.019, 3.69], [4.369, 5.925, 10.169], [9.259, 2.383, 3.179], [7.272, 2.778, 1.591], [2.083, 6.522, 9.886], [7.409, 8.126, 3.026], [7.566, 5.964, 4.14], [6.307, 3.815, 9.518], [0.783, 9.905, 1.871], [4.376, 7.714, 7.486], [8.052, 5.862, 6.815], [5.115, 10.105, 5.717], [1.987, 1.543, 10.033], [3.097, 5.615, 7.593], [5.77, 2.745, 7.226], [9.79, 2.428, 10.205], [6.688, 5.642, 1.563], [9.33, 0.202, 8.718], [3.838, 3.151, 8.791], [2.67, 7.173, 5.109], [6.273, 0.644, 3.072]], "Ti": [[2.957, 2.001, 1.455], [1.988, 0.966, 5.912], [7.501, 9.803, 9.47], [9.179, 5.344, 5.272], [2.796, 5.588, 1.164], [7.153, 4.135, 7.064], [4.274, 3.825, 7.063], [0.112, 0.536, 0.307], [3.932, 4.073, 3.597], [0.99, 7.459, 5.789], [0.512, 3.758, 2.992], [2.202, 8.773, 0.96], [4.507, 0.122, 3.979], [7.412, 4.48, 2.642], [2.122, 2.427, 8.422], [7.934, 2.93, 10.124], [8.739, 6.568, 10.007], [4.52, 9.583, 7.34]]}}, "run_times": ["melt and quench on the learned potential PET-MAD-S 1.6, 2 runs (99 atoms): 3,748 to 7,170 s each on 4 vCPUs (AMD EPYC, Intel Xeon).", "r²SCAN+rVV10 relaxation in VASP, 6 runs (96 to 99 atoms): 324 to 1,462 s each on 16 vCPUs (AMD EPYC, Intel Xeon).", "r²SCAN response to a field in VASP, 4 runs (96 to 99 atoms): 563 to 1,235 s each on 16 vCPUs (AMD EPYC, Intel Xeon).", "r²SCAN+rVV10 force constants in VASP, 4 runs (96 to 99 atoms): 636 to 862 s each on 16 vCPUs (AMD EPYC).", "r²SCAN+rVV10 elastic constants in VASP, 6 runs (96 to 99 atoms): 848 to 2,016 s each on 16 vCPUs (AMD EPYC, Intel Xeon).", "HSE06 levels in VASP, 4 runs (96 to 99 atoms): 120 to 248 s each on 16 vCPUs (AMD EPYC, Intel Xeon).", "r²SCAN optical spectrum in VASP, 4 runs (96 to 99 atoms): 389 to 442 s each on 16 vCPUs (AMD EPYC, Intel Xeon).", "melt and quench on the learned potential PET-MAD-S 1.6 (with VASP's single points, to correct its pressure), 4 runs (96 atoms): 6,416 to 6,607 s each on 4 vCPUs (AMD EPYC)."]}